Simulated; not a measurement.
{"formula": "MnCoPtZn", "space_group": "F-43m", "property": "magnetic ground state among collinear orders", "method": {"name": "r²SCAN", "program": "dft", "known_error": "On metals of V to Ni other than oxides and halides in our tests, it told rightly whether a magnet has a net moment or is an antiferromagnet in 82 of 96, made strong magnets' net moments 14% too large on average, and gave moments to 13 of 22 that have no magnetic order. Its competing phases and elements may have used any of our builds. Put on one zero, their energies agreed within 0.13 meV per atom in nine of ten, but about one magnetic run in fifty ended in another state."}, "notes": ["The moments are spins alone, and a site's is that within a sphere whose radius is about 0.4 of its atom's shortest bond.", "The values with spin–orbit coupling rest on a further run, with no atom moved and the spins started along c. All the others leave it out.", "r²SCAN puts the magnetic metals Cr, Fe and Co too low in energy beside many of their compounds, so one that has been made can seem unstable, most of all where that element is among its competing phases.", "Plain r²SCAN's moments in the antiferromagnetic metals that we tested were about right where the measured ones are large, but 1 to 2 μB too high where those are about 2 μB or less. Plain r²SCAN also gives moments, small or large, to many metals that have no magnetic order."], "caution": "Some of these results are doubtful; see the notes after them.", "values": {"magnetic_order": "antiferromagnetic", "kind_of_order_is_decided_in_this_method": true, "net_moment_μB_per_formula_unit": 0.0, "site_moments_μB": {"Mn": [3.79, -3.79], "Co": [1.69, -1.69], "Pt": [0.11, -0.11]}, "with_spin_orbit": {"sizes_of_spin_moments_μB": {"Mn": 3.79, "Co": 1.69}}, "without_it_on_the_same_k_points": {"sizes_of_spin_moments_μB": {"Mn": 3.8, "Co": 1.69}}, "list_of_orders": [{"order": "the ground state's order (spins opposed in 1/4 of the Co–Mn pairs at 2.59 Å, half of the Mn–Mn pairs at 4.22 Å, half of the Co–Co pairs at 4.22 Å and 3/4 of the Co–Mn pairs at 4.95 Å)", "energy_meV_per_magnetic_atom": -2.0}, {"order": "parallel spins", "energy_meV_per_magnetic_atom": 0}, {"order": "spins opposed in 1/4 of the Co–Mn pairs at 2.59 Å, none of the Mn–Mn pairs at 4.22 Å, half of the Co–Co pairs at 4.22 Å and 1/4 of the Co–Mn pairs at 4.95 Å", "energy_meV_per_magnetic_atom": 24}, {"order": "Co opposed to Mn (spins opposed in all of the Co–Mn pairs at 2.59 Å, none of the Mn–Mn pairs at 4.22 Å, none of the Co–Co pairs at 4.22 Å and all of the Co–Mn pairs at 4.95 Å)", "energy_meV_per_magnetic_atom": 187}]}, "structure": {"cell": {"a": 6.006}, "sites": [["Mn", "4a", 0, 0, 0], ["Co", "4c", 0.25, 0.25, 0.25], ["Pt", "4d", 0.75, 0.75, 0.75], ["Zn", "4b", 0.5, 0.5, 0.5]], "relaxed_in": "r²SCAN", "starting_structure": "a calculated one from the Open Quantum Materials Database"}, "ground_state": {"method": "r²SCAN", "program": "dft", "energy_above_hull_meV_per_atom": 71}, "notes_on_the_results": {"notes": ["By their coarse meshes of k-points, the list's energies can be several meV off.", "Spins are opposed in 1/4 of the Co–Mn pairs at 2.60 Å.", "This is the lowest state found from nine collinear starts. The list's distances and energies, per Mn or Co atom, are from rougher runs with fewer k-points, on the structure relaxed from parallel spins. With the two compared states relaxed and with the full k-points, this state lies 9.4 meV per Mn or Co atom below parallel spins. The list leaves out further states, from +25 up.", "In its magnetic order, a distortion strains the crystal by up to 0.4% and shifts atoms by up to 0.02 Å, which is averaged out in the structure that is given."]}}